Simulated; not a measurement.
{"formula": "MoCr2Pt9", "space_group": "P4/mmm", "property": "Bader charges", "method": {"name": "r²SCAN, with Bader's analysis of the density", "program": "our DFT code", "known_error": "In our tests on over 100 crystals, our DFT code's and VASP's mean charges of an element differed by 0.01 e in the median, and by about 0.3 e at most, in perchlorates, where our DFT code's match a calculation with all the electrons."}, "notes": ["A Bader charge is not an oxidation state: in a salt it's usually smaller, and in an alloy it also counts how the atoms share the space.", "Our own script averages the atoms' charges, and gives any maximum of the density on a bond between two like atoms of a non-metal or metalloid to those atoms.", "Electrons between the atoms, as in an electride, count as an atom's unless the density has a maximum there.", "The values leave out spin–orbit coupling.", "The remaining notes are on the crystal's structure and ground state.", "r²SCAN puts the magnetic metals Cr, Fe and Co too low in energy beside many of their compounds, so one that has been made can seem unstable, most of all where that element is among its competing phases.", "r²SCAN can give a metal moments that are too large, or that the real one lacks, and can choose the wrong order."], "values": {"mean_charges_e": {"Mo": 1.28, "Cr": 1.16, "Pt": -0.4}, "mean_basin_volumes_Å3": {"Mo": 12.1, "Cr": 9.7, "Pt": 16.5}}, "structure": {"cell": {"a": 3.913, "c": 11.76}, "sites": [["Mo", "1a", 0, 0, 0], ["Cr", "2g", 0, 0, 0.3385], ["Pt", "1c", 0.5, 0.5, 0], ["Pt", "2e", 0, 0.5, 0.5], ["Pt", "2h", 0.5, 0.5, 0.333], ["Pt", "4i", 0, 0.5, 0.1649]], "relaxed_in": "r²SCAN", "starting_structure": "a calculated one from the Alexandria database"}, "ground_state": {"method": "r²SCAN", "program": "our DFT code", "energy_above_hull_meV_per_atom": 19, "magnetic_order": "ferromagnetic"}, "run_times": {"this_property": ["Our DFT code, r²SCAN single point with Bader charges (12 atoms, 648 k-points, spin-polarised): 37 s on 16 vCPUs (AMD EPYC)."]}}